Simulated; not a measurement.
{"formula": "MnAl", "space_group": "P4/mmm", "property": "relaxed structure and formation energy", "method": {"name": "r²SCAN", "program": "dft", "known_error": "On magnetic metals in our tests, it missed measured formation enthalpies by 0.08 eV per atom and volumes by 2% on average."}, "notes": ["A learned potential took the relaxation's first steps, and DFT finished it. No distortion of lower symmetry was looked for, except any that an order of spins or orbitals brings, so the crystal may be unstable against one.", "The hull is built from a list of measured and predicted phases of these elements, in the same method. Most of those were relaxed by a learned potential and then loosely by DFT, which in a few left the potential's cell as it was.", "In our tests the cohesive energies of 22 transition metals missed by 0.4 eV per atom on average, and a compound carries its elements' errors in proportion.", "The states at the Fermi level are averaged over about 0.1 eV.", "The formation energy is relative to antiferromagnetic δ-Mn (lower in r²SCAN than its usual form) and fcc Al.", "r²SCAN can give a metal moments that are too large, or that the real one lacks, and can choose the wrong order.", "r²SCAN's large moments on Mn made several metals' volumes over 5% too large in our tests."], "caution": "Some of these results are doubtful; see the notes after them.", "structure": {"cell": {"a": 2.784, "c": 3.583}, "sites": [["Mn", "1a", 0, 0, 0], ["Al", "1d", 0.5, 0.5, 0.5]], "relaxed_in": "r²SCAN", "before_relaxation": {"source": "a calculated one from the Materials Project", "space_group": "Pm-3m", "cell": {"a": 2.948}, "sites": [["Mn", "1a", 0, 0, 0], ["Al", "1b", 0.5, 0.5, 0.5]]}}, "values": {"formation_energy_eV_per_atom": -0.324, "energy_above_hull_meV_per_atom": 0, "cohesive_energy_eV_per_atom": 3.73, "band_gap_eV": 0.0, "states_at_fermi_level_per_eV_per_atom": 0.36, "unenhanced_sommerfeld_coefficient_mJ_per_K2_per_mol_of_atoms": 0.85, "density_g_per_cm3": 4.9, "volume_Å3_per_atom": 13.89, "magnetic_order": "antiferromagnetic", "kind_of_order_is_decided_in_this_method": true, "net_moment_μB_per_formula_unit": 0.0, "dimensions_of_bonding": 3, "is_polar": false, "nearest_neighbours_Å": {"Mn–Al": 2.66}, "neighbours": {"Mn": "8 Al at 2.66 Å and 4 Mn at 2.78 Å [cuboctahedron]", "Al": "8 Mn at 2.66 Å and 4 Al at 2.78 Å [cuboctahedron]"}, "lowest_mixture_of_other_formulas": [{"formula": "Mn3Al5", "space_group": "I4/mmm", "share_of_atoms": 0.5, "formation_energy_eV_per_atom": -0.283, "structure_is_from": "Alexandria"}, {"formula": "Mn5Al3", "space_group": "Cmmm", "share_of_atoms": 0.5, "formation_energy_eV_per_atom": -0.234, "structure_is_by_analogy": true}], "energy_above_that_mixture_meV_per_atom": -66}, "measured": ["The measured magnetic order is ferromagnetic (quoted by Kota and Sakuma, arXiv:1307.5961, 2013).", "The measured Curie temperature is 650 K (quoted by Kurichenko et al., arXiv:2007.02177, 2020).", "The measured magnetocrystalline anisotropy constant is 1.7 MJ/m³ (quoted by Kurichenko et al., arXiv:2007.02177, 2020).", "A real order can be non-collinear, or repeat over a longer distance than any of the few arrangements that are calculated.", "Measured on MnAl (τ (L1_0), P4/mmm): density 5.2 g/cm³.", "Measured on MnAl (phase not stated): formation enthalpy -43.4 kJ/mol."], "notes_on_the_results": {"notes": ["The crystal's relaxation began in space group Pm-3m with 2 atoms in the primitive cell, and didn't keep that symmetry.", "Learned potentials relaxed some other structures of this formula and put them higher, and DFT didn't calculate them. The nearest is in space group R-3m, and is estimated to lie about 80 meV per atom higher.", "The relaxed crystal is itself among the listed phases, one from the Materials Project, and the Materials Project or the COD lists a sample in that entry's space group, which needn't be the relaxed crystal's.", "Against the structure on which the magnetic orders were first compared, the lowest one's relaxation strains the crystal by up to 16.7%."]}, "run_times": {"relaxation_and_ground_state": ["r²SCAN single point, 9 runs (spin-polarised): from 2 s (2 atoms, 500 k-points) to 14 s (4 atoms, 1,728 k-points, light settings) on 4 vCPUs, summing to 57 s.", "r²SCAN single point (8 atoms, 864 k-points, spin-polarised, light settings): 3 s on 16 vCPUs (AMD EPYC).", "r²SCAN single point (8 atoms, 864 k-points, spin-polarised): 4 s on one H100 GPU.", "r²SCAN relaxation, 9 runs (spin-polarised): from 15 s (4 atoms, 726 k-points, 3 steps) to 61 s (4 atoms, 648 k-points, 12 steps) on 4 vCPUs, summing to 5.4 min.", "r²SCAN relaxation, 3 runs (4 atoms, 4,096 k-points, spin-polarised): from 21 s (5 steps) to 64 s (6 steps) on 16 vCPUs, summing to 1.9 min.", "r²SCAN single point with band energies (4 atoms, 4,096 k-points, bands at 355 k-points, spin-polarised): 10 s on 16 vCPUs (Intel Xeon).", "Together these used 60 vCPU-minutes and 4 s of an H100."]}}